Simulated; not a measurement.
{"conductor": "TiN (rock salt)", "boundary": "Σ17 (223)[1-10] symmetric tilt boundary", "disorientation_deg": 61.9, "series": ["The resistance of grain boundaries in TiN (rock salt): symmetric tilt about [1-10]", "The resistance of the Σ17 (223)[1-10] symmetric tilt boundary in cubic conductors"], "method": "Landauer transmission at zero bias between two semi-infinite perfect crystals, from plane-wave PAW DFT in our DFT code, in r²SCAN, PBEsol and LAK (the meta-GGA of Lebeda, Aschebrock and Kümmel), all on one structure. The junction's potential comes from a slab of 188 atoms, with about 15 Å or more of each crystal, k-points that span 57 Å or more, Fermi–Dirac occupations at 300 K and no search for lower electronic states. Each crystal's potential comes from a bulk run of its own. The plane waves fade out smoothly around 510 eV in r²SCAN, 480 eV in PBEsol and 570 eV in LAK. The conductance per area, G, is averaged over the electrons' energies at 300 K, with the atoms at rest, and is summed over 210 inequivalent k-points in r²SCAN, which the program refined. With G₁ and G₂ the perfect crystals' ballistic conductances, the specific resistance is 1/G − (1/G₁ + 1/G₂)/2, a formula that takes the arriving electrons' directions to be randomised. 1 fΩ m² is 10⁻¹⁵ Ω m². In r²SCAN, PBEsol and LAK we left out the program's second self-consistent run, at 300 K and on refined k-points.", "structure_found_by": "The clean boundary is flat, ordered and at 0 K. 488 trials on interatomic potentials, ranked by the learned potential PET-MAD, proposed its forms, at the crystal's own composition. r²SCAN relaxed the best in a periodic bicrystal, whose boundaries are about 13 Å apart, and this is the lowest that ended soundly, or the simplest that ties with it. It was then set between two perfect crystals at r²SCAN's lattice, which were held at the offset of that bicrystal's grains, and r²SCAN relaxed the 19 Å between them again, in a slab with about 7 Å or more of each.", "tests": "On 15 ordered grain boundaries in 11 conductors, 25 Å of each crystal in the slab changed the resistance by at most 0.5%. Relaxing a region about 10 Å thicker around each of those boundaries changed its resistance by at most 2%. As a second code, SIESTA with TBtrans repeated 200 of our smaller ordered boundaries in PBEsol, on the same structures and by the same formula. Of those, 95 had a guest, and 183 were drawn at random. It gave no result on 2 more. Our DFT code's whole resistance differed from SIESTA's by a median 1.3%, and by at most 20%.", "lab_check": "We found no usable measurement of the resistance of a boundary or fault in such a compound. On elemental metals' clean boundaries this method missed its lab check, as in earlier studies, since real polycrystals resisted up to several times as much.", "doubts": ["Some of these results are doubtful; see the notes after them."], "results": {"r²SCAN": {"specific_resistance_fOhm_m2": 1.13, "conductance_per_fOhm_m2": 0.528, "perfect_crystal's_ballistic_conductance_per_fOhm_m2": 1.31, "percent_of_channels_reflected": 59.7, "program's_estimate_of_the_k_sum's_error_in_the_conductance_percent": 0.6}, "PBEsol": {"specific_resistance_fOhm_m2": 1.08, "conductance_per_fOhm_m2": 0.5437, "perfect_crystal's_ballistic_conductance_per_fOhm_m2": 1.31, "percent_of_channels_reflected": 58.5, "program's_estimate_of_the_k_sum's_error_in_the_conductance_percent": 0.7}, "LAK": {"specific_resistance_fOhm_m2": 1.16, "conductance_per_fOhm_m2": 0.5202, "perfect_crystal's_ballistic_conductance_per_fOhm_m2": 1.31, "percent_of_channels_reflected": 60.3, "program's_estimate_of_the_k_sum's_error_in_the_conductance_percent": 0.6}}, "range_across_methods_as_percent_of_their_mean": 7.5, "resistivity_that_one_such_boundary_across_a_line_every_10_nm_would_add_uOhm_cm": {"r²SCAN": 11.3, "PBEsol": 10.8, "LAK": 11.6}, "copper_calculated_likewise": {"boundary": "Σ5 (210)[001] symmetric tilt boundary", "specific_resistance_fOhm_m2": {"r²SCAN": 0.142, "PBEsol": 0.14, "LAK": 0.146}, "this_boundary's_over_that": {"r²SCAN": 8.0, "PBEsol": 7.7, "LAK": 7.9}}, "the_boundary": {"about": "In r²SCAN, for the clean boundary in the periodic bicrystal. A bond joins unlike atoms within 2.64 Å. An atom is disturbed if its neighbours lie, as a root mean square, over a tenth of the shortest bond from their places in either grain.", "lattice_constants_A": [4.232, 4.232, 4.232], "energy_J_m2": 2.433, "excess_volume_A3_per_A2": 0.37, "repeat's_area_A2": 36.9, "the_boundary's_plane_is": "a mirror", "disturbed_atoms_per_nm2": 43.3, "net_bonds_missing_per_nm2": 10.8, "shortest_distances_A": {"bicrystal": {"N–N": 2.35, "N–Ti": 1.98, "Ti–Ti": 2.5}, "bulk": {"N–N": 2.99, "N–Ti": 2.12, "Ti–Ti": 2.99}}}, "its_electrons": {"method": "r²SCAN", "percent_reflected_at_0.15_eV_below_the_Fermi_level_at_it_and_0.15_eV_above": [59, 60, 59], "least_and_most_Bader_charge_e": {"between_the_crystals": {"N": [-1.85, -1.63], "Ti": [1.48, 1.87]}, "in_the_lower_crystal": {"N": -1.83, "Ti": 1.83}}}, "structure": {"repeat_in_the_plane_A": [[2.9926, 0.0, 0.0], [0.0, 12.3388, 0.0]], "lower_crystal": {"fills_the_heights_below_A": 3.262, "vectors_A": [[-2.9926, 0.0, 0.0], [0.0, -12.3388, 0.0], [1.4963, -2.5403, 0.5132]], "atoms_A": [["Ti", 0.748, 1.27, 6.085], ["N", 0.748, 1.996, 9.678]]}, "atoms_between_A": [["N", 0.748, 7.801, 3.519], ["Ti", 2.244, 1.633, 3.512], ["N", 2.244, 5.263, 4.036], ["Ti", 0.748, 11.437, 4.027], ["N", 0.748, 2.722, 4.547], ["Ti", 2.244, 8.897, 4.541], ["N", 2.244, 0.185, 5.06], ["Ti", 0.748, 6.352, 5.06], ["N", 0.748, 9.981, 5.568], ["Ti", 2.244, 3.812, 5.575], ["N", 2.244, 7.436, 6.084], ["Ti", 0.748, 1.277, 6.097], ["Ti", 2.244, 11.062, 6.589], ["N", 0.748, 4.897, 6.6], ["Ti", 0.748, 8.518, 7.112], ["N", 2.244, 2.353, 7.12], ["N", 0.748, 12.175, 7.614], ["Ti", 2.244, 5.977, 7.622], ["N", 2.244, 9.604, 8.118], ["Ti", 0.748, 3.44, 8.126], ["N", 0.748, 7.07, 8.647], ["Ti", 2.244, 0.911, 8.714], ["Ti", 0.748, 10.716, 9.089], ["N", 2.244, 4.534, 9.166], ["Ti", 2.244, 8.152, 9.707], ["N", 0.748, 1.979, 9.733], ["N", 2.244, 11.829, 10.173], ["Ti", 0.748, 5.668, 10.207], ["N", 0.748, 9.186, 10.681], ["Ti", 2.244, 3.105, 10.673], ["N", 2.244, 6.717, 11.309], ["Ti", 0.748, 0.528, 11.365], ["Ti", 2.244, 10.303, 11.439], ["N", 0.748, 4.175, 11.509], ["N", 0.748, 11.22, 12.684], ["N", 2.244, 1.347, 12.684], ["Ti", 2.244, 5.092, 12.684], ["Ti", 0.748, 7.601, 12.684], ["N", 0.748, 4.175, 13.858], ["Ti", 2.244, 10.303, 13.928], ["Ti", 0.748, 0.528, 14.003], ["N", 2.244, 6.717, 14.058], ["Ti", 2.244, 3.105, 14.694], ["N", 0.748, 9.186, 14.686], ["Ti", 0.748, 5.668, 15.16], ["N", 2.244, 11.829, 15.195], ["N", 0.748, 1.979, 15.634], ["Ti", 2.244, 8.152, 15.66], ["N", 2.244, 4.534, 16.201], ["Ti", 0.748, 10.716, 16.279], ["Ti", 2.244, 0.911, 16.653], ["N", 0.748, 7.07, 16.72], ["Ti", 0.748, 3.44, 17.242], ["N", 2.244, 9.604, 17.249], ["Ti", 2.244, 5.977, 17.745], ["N", 0.748, 12.175, 17.753], ["N", 2.244, 2.353, 18.247], ["Ti", 0.748, 8.518, 18.255], ["N", 0.748, 4.897, 18.767], ["Ti", 2.244, 11.062, 18.778], ["N", 2.244, 7.436, 19.283], ["Ti", 0.748, 1.277, 19.27], ["N", 0.748, 9.981, 19.799], ["Ti", 2.244, 3.812, 19.792], ["N", 2.244, 0.185, 20.307], ["Ti", 0.748, 6.352, 20.307], ["N", 0.748, 2.722, 20.82], ["Ti", 2.244, 8.897, 20.826], ["N", 2.244, 5.263, 21.332], ["Ti", 0.748, 11.437, 21.34], ["N", 0.748, 7.801, 21.848], ["Ti", 2.244, 1.633, 21.855]], "upper_crystal": {"fills_the_heights_above_A": 22.105, "vectors_A": [[2.9926, 0.0, 0.0], [0.0, 12.3388, 0.0], [-1.4963, 2.5403, 0.5132]], "atoms_A": [["Ti", 2.244, 11.069, 18.769], ["N", 2.244, 10.343, 22.361]]}}, "notes_on_the_results": {"doubts": ["In the transmission's longer slab r²SCAN leaves a force of 0.18 eV/Å on a relaxed atom."]}, "run_times": ["r²SCAN relaxation between two leads, in our DFT code (128 atoms): 156 s on 32 vCPUs (Intel Xeon).", "r²SCAN transmission in our DFT code (188 atoms): 69 s on one H100.", "PBEsol transmission in our DFT code (188 atoms): 57 s on one H100.", "LAK transmission in our DFT code (188 atoms): 88 s on one H100."]}